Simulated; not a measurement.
{"formula": "Sr3O2(SO4)", "space_group": "Cmc2_1", "property": "band gap", "method": {"name": "HSE06, without phonons or spin–orbit coupling, but for the values that name the coupling", "program": "dft", "known_error": "In our tests on 150 semiconductors to which it gave 1 to 4 eV, HSE06 missed the measured gap by 0.3 eV on average, and was up to about 1 eV too narrow in ionic ones."}, "structure": {"cell": {"a": 9.627, "b": 11.678, "c": 6.05}, "sites": [["Sr", "4a", 0, 0.0882, 0], ["Sr", "8b", 0.2131, 0.3976, 0.002], ["S", "4a", 0, 0.3252, 0.5039], ["O", "4a", 0, 0.2951, 0.7445], ["O", "4a", 0, 0.4517, 0.4792], ["O", "8b", 0.1255, 0.2773, 0.3954], ["O", "8b", 0.163, 0.0012, 0.25]], "relaxed_in": "r²SCAN", "starting_structure": "a calculated one from the Alexandria database"}, "values": {"band_gap_eV": 3.96, "gap_type": "direct", "valence_top_at": "Γ", "conduction_bottom_at": "Γ", "least_direct_gap_eV": 3.96, "band_gap_with_spin_orbit_eV": 3.96}, "ground_state": {"method": "r²SCAN", "program": "dft", "energy_above_hull_meV_per_atom": 110, "band_gap_eV": 3.0, "magnetic_order": "none"}, "notes_on_the_results": {"notes": ["Spin–orbit coupling doesn't change the gap in r²SCAN on this structure, and so is taken not to change HSE06's."]}, "run_times": {"this_property": ["HSE06 single point with band energies (20 atoms, 3×3×3 k-mesh, bands at 2 k-points): 22 s on 16 vCPUs (AMD EPYC).", "r²SCAN+SOC single point with band energies (20 atoms, 32 k-points, with a search for the band edges over many further k-points): 61 s on 16 vCPUs (AMD EPYC).", "Together these used 22 vCPU-minutes.", "Of these, the runs added for a study of the band edges with spin–orbit coupling (methods run: r²SCAN+SOC) used 16 vCPU-minutes.", "A calculation may also rest on runs that weren't added for it."]}}